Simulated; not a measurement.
{"formula": "CoIr3", "space_group": "Pmmm", "property": "magnetocrystalline anisotropy and orbital moments", "method": {"name": "r²SCAN with spin–orbit coupling, in the projected form, by second variation, summed by tetrahedra", "program": "dft", "known_error": "On 20 ferromagnetic metals in our tests, given their measured structures and orders, it had the measured easy direction for 16 and the anisotropy constant within a factor of two for 10, but another order can reverse its sign. r²SCAN has no unique form for spins that can tilt. On 60 random magnets with small cells, in the DFT code but with smearing, older PAW data and coarser k-meshes, the spin–orbit part in its multicollinear form, which we trust less, differed from the projected form's by a median of 21%, and had the other sign for 6. In the projected form, second variation came within 10% of self-consistent runs for 56 of the 58 of those that had both."}, "notes": ["With so heavy an element, second variation can be a third off a self-consistent result.", "The anisotropy is for 0 K, and includes the dipolar energy. We haven't tested the orbital moments against measurements.", "An element's sites are numbered as they come in the structure.", "The remaining notes are on the crystal's structure and ground state.", "r²SCAN puts the magnetic metals Cr, Fe and Co too low in energy beside many of their compounds, so one that has been made can seem unstable, most of all where that element is among its competing phases.", "r²SCAN can give a metal moments that are too large, or that the real one lacks, and can choose the wrong order."], "caution": "The crystal's structure or ground state is in some doubt; see the notes after the results.", "values": {"anisotropy_constant_MJ_per_m3": 0.92, "anisotropy_energy_meV_per_magnetic_atom": 0.31, "easy_axis": "b", "hard_axis": "a", "direction_is_clear_of_the_k_point_error": true, "orbital_moments_μB": {"spins along b": {"Co": 0.072, "Ir2": 0.017}, "spins along c": {"Co": 0.076, "Ir2": 0.027}}}, "structure": {"cell": {"a": 2.691, "b": 3.757, "c": 5.337}, "sites": [["Co", "1a", 0, 0, 0], ["Ir", "1c", 0, 0, 0.5], ["Ir", "2t", 0.5, 0.5, 0.2442]], "relaxed_in": "r²SCAN", "starting_structure": "a calculated one from the Alexandria database"}, "ground_state": {"method": "r²SCAN", "program": "dft", "energy_above_hull_meV_per_atom": 26, "magnetic_order": "antiferromagnetic", "kind_of_order_is_decided_in_this_method": false}, "notes_on_the_results": {"notes": ["In the calculated order, spins are opposed in half of the Co–Co pairs at 2.69 Å and in none at 3.76 Å. The real crystal's pattern can be another.", "Spin–orbit coupling is added to the collinear state by second variation. In r²SCAN the spin moments within atomic spheres are Co ±1.87; Ir2 ±0.13 and 0.00 μB.", "The easiest direction is b. Spins along c cost 0.311 meV per magnetic atom more, and along a, the hardest, 1.038. The barrier between the first two is K = 0.92 MJ/m³, to within about 0.12 from the k-points and how they are summed.", "In meV per magnetic atom, the energy along c less that along b is made of +0.300 from spin–orbit coupling in second variation with smearing, −0.003 from removing the smearing and +0.014 from the dipolar fields between the atoms (without a sample's shape). Half the change in each element's spin–orbit energy is Co −0.247, Ir +0.591. That splits what two elements cause together equally between them, and would add up to the first part if second order were exact.", "Orbital moments are means over a site's atoms, projected on orthogonalised (Löwdin) atomic orbitals, in second variation, and positive where parallel to the atom's spin.", "The dipolar part is summed over the spin density of the run without spin–orbit coupling. It leaves out each atom's field on itself, taking an atom to be all the points that lie nearest to it.", "In its projected form, r²SCAN sees the spin density only along the direction that is being tested, so a tilt of the spins away from that direction has no exchange field.", "The finest k-mesh has 5,832 points. The directions' energies are summed on it by tetrahedra, which have no smearing but converge more slowly with the k-mesh. The density, the spin and orbital moments and the elements' shares have a Gaussian smearing of 0.1 eV. The PAW data and the cutoff, of 627 eV, are the defaults of the DFT code.", "The remaining notes are on the crystal's structure and ground state.", "Another structure of this formula, one built by analogy with a form of NiIr₃, in space group I4/mmm, lies 23 meV per atom below the crystal.", "The magnetic order is undecided, since the lowest states are too close to rank with confidence.", "In its magnetic order, a distortion shifts atoms by up to 0.04 Å, which is averaged out in the structure that is given."]}, "run_times": {"this_property": ["r²SCAN single point (16 atoms, 216 k-points, spin-polarised): 44 s on 8 vCPUs (Intel Xeon).", "NumPy and SciPy, dipolar sum over the spin density: 9 s on 8 vCPUs (Intel Xeon).", "r²SCAN single point with force-theorem magnetic anisotropy, continued from the converged state, 2 runs (16 atoms, 216 k-points, spin-polarised): 8.4 min (1,728-point k-mesh for the non-self-consistent bands) and 20 min (5,832-point k-mesh for the non-self-consistent bands) on 8 vCPUs (Intel Xeon).", "Together these used 4.0 vCPU-hours."]}}